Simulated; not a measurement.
{"property": "capture of carriers at a defect's level", "host": "4H-SiC", "formula": "SiC", "space_group": "P6_3mc", "defect": "B on a site of C next to Mg on a site of Si", "symbol": "B_C–Mg_Si", "level": "(0/-1)", "lies_on": "the hexagonal site of Si and the quasi-cubic site of C", "series": ["Capture at the levels of B_C–Mg_Si in 4H-SiC", "Capture at the (0/-1) level of B_C in 4H-SiC, alone and with a neighbouring defect", "Capture at the (0/-1) level of Mg_Si in 4H-SiC, alone and with a neighbouring defect"], "method": "Every value is calculated by DFT, and not measured, in our plane-wave PAW DFT code. Each is under its method's name: the screened hybrid HSE06; DD-r²SCAN, which is r²SCAN with a share of 1/ε∞ = 0.151 of unscreened exact exchange; the middle-range hybrid HISS; or plain r²SCAN, whose gap is too narrow. The cell has 160 sites, on r²SCAN's lattice, with a shifted 2×2×2 k-mesh and smooth cutoffs centred on 390 eV (HSE06, DD-r²SCAN, HISS and r²SCAN). Each charge's start came from a search of many sites, shapes and spins in r²SCAN and HSE06, on an earlier build. HSE06 relaxed those starts. To find two states that a downhill path joins, one charge's structure is then given the other charge and relaxed. Each method relaxed both states at those spins, and followed each along the line through the minima, with closed shells kept unpolarised. Lower electronic states were searched for at both minima's structures, and not at the other points. The points take a looser SCF tolerance than the default, which moved a test's energy by under 0.2 meV. Where the carrier leaves its orbital on the defect, the difference of the two curves is extended as a straight line. Levels have Kumagai and Oba's correction (Phys. Rev. B 89, 195205), and count from that method's own band edges. The ions beyond the cell are added, as a second vibration that a point charge displaces, to the relaxation energies, Huang–Rhys factors, light, barriers and cross-sections. Cross-sections follow Alkauskas, Yan and Van de Walle (Phys. Rev. B 90, 075202), on each method's anharmonic curves. All take HSE06's electron–phonon coupling with the bands within 26 meV of the edge, uncorrected for the cell's charge, and a point charge's Sommerfeld factor at HSE06's harmonic mean mass. That analysis is by our own code. There is no spin–orbit coupling, dispersion term, vibrational entropy or narrowing of the gap by vibrations.", "lab_check": {"result": "This kind missed most of the marks that were set before it was compared with measurements. Only its levels passed. The figures are HSE06's, mostly for Si, Ge and GaN, and no gate oxide or silicon nitride was checked.", "levels": "Passed in HSE06 and DD-r²SCAN, and missed in the other two. 55 of 57 were found, and missed by 0.13 eV on average (10% of the gap), and by up to 0.67. DD-r²SCAN's missed by 0.13, HISS's by 0.18 and r²SCAN's by 0.28. Differences within a host missed by 0.14 eV, which is 90% of their mean size, though those over 0.2 eV had the right sign in 93% of pairs. The only three in oxides (Ga₂O₃ and ZnO) were all about 0.4 eV too shallow (34 to 71% of their depth). HSE06's gaps of GaN and AlN are 8% too narrow, and the other hybrids' 5 to 16% too wide. Oxides' gaps may be further off.", "relaxation_energies": "Missed. 20 were too large by 0.17 eV on average (53% of the measured mean), as an offset and not a factor, and the other hybrids' were larger still. In GaN about 0.07 eV of that comes from how the measured ones are defined. Changes within a host were good to 28%, and those over 0.1 eV had the right sign in 96% of pairs. Ten phonon energies were 37% too low, largely as they leave out the ions beyond the cell.", "light": "Missed. All 16 energies were too low, by 0.45 eV on average (17%; DD-r²SCAN's missed by 12% and HISS's by 11%) and by up to 1.3 in ZnO, though changes over 0.2 eV within a host all had the right sign. Ten widths in GaN were within 11% on average, but their order was unreliable.", "cross_sections": "Missed badly. 30 of 44 got a value. The 16 that release under three times their relaxation energy were off by a median factor of 10, and by up to 10⁵. The other 14 were off by a median factor of about 6,000, and by up to 10¹⁰ or more, nearly all too low, as were all 7 at attractive centres.", "barriers": "Missed. The cross-sections' own had a value for only 11, which missed by 0.02 eV on average, or as much as their size. Of the 16 classical barriers on the curves, 8 were under 0.1 eV, and the rest were 0.12 to 2.3 eV. So a high barrier or a small cross-section here doesn't show that the real capture is slow."}, "known_error": "A random sample, of 69 levels of 25 defects, was repeated in HSE06 in a cell about twice as large, at one k-point. In gaps over 2 eV the levels moved by 0.3% of the gap on average, the relaxation energies by 1.5% of their mean and the barriers by 5% of theirs. In narrower gaps those were 1.3%, 7% and 27%, the last mostly in a few cases. Cross-sections typically moved under twofold, but at worst by over 10⁵ (in Ge). By the later, fuller set of those repeats, about one in nine distances between the minima, and one in seven Huang–Rhys factors, moved by 10% or more. Searching 26 crossings in all coordinates changed their barriers by about 20% of their mean, and lowered 5 by over 0.1 eV. In a small cell, VASP's HSE06 repeated 172 sums of the two relaxation energies to 0.3% of their mean in the wider gaps, and to 0.5% in the narrower. In one more it ended in another electronic state, and was 55% higher. A barrier that rests on an extended curve is rough. Searching 61 defects again, with three times the random moves, found a lower state at 7 of their 183 stable charges (4%).", "definitions": "Q is the mass-weighted distance along the straight line from the higher charge's minimum (x = 0) to the lower's (x = 1). A charge's relaxation energy is its energy at the other's structure above its own minimum. Its phonon energy is from the cell's curvature along Q about that minimum, and its Huang–Rhys factor counts the phonons in its relaxation. A barrier on the curves is the least classical energy at which the two states meet, with the carrier at its band's edge. Tunnelling or a crossing off the line can make a real activation energy far lower, and a repulsive centre's field adds to it. Marcus's is (released − λ)²/4λ, for the mean relaxation energy λ, where the two are within twofold. A capture is inverted if it releases more than the final charge's relaxation energy. Light's energies are vertical ones, between the level and that band's edge. They're given where they lie in the gap and both charges keep the carrier on the defect, and don't show that it glows. A width is at half height, for a Gaussian. It takes one vibration along the line for all those in the cell, and so is narrower than they would give wherever soft and stiff ones both take part. A cross-section is for direct capture by many phonons alone, into one final structure, and is the coefficient over √(3kT/m), with the density-of-states mass. It leaves out capture through excited or hydrogen-like states, other vibrations, Auger capture and light, so a real one can be far larger. The carrier is taken to be in its band, though many oxides trap holes by themselves. A host's atom between the sites, with an empty site beside it, has sometimes just swung aside by about 1 Å, with its bonds whole. A small v is a vacancy.", "notes_with_values_in_HSE06_unless_they_name_another_method": ["Some of these results are doubtful; see the notes after them."], "band_gap_eV": {"HSE06": 3.14, "DD-r²SCAN": 3.5, "HISS": 3.68, "r²SCAN": 2.61}, "level_above_valence_band_eV": {"HSE06": 0.65, "DD-r²SCAN": 0.8, "HISS": 0.87, "r²SCAN": 0.41}, "distance_between_the_minima_u½Å": {"HSE06": 0.77, "DD-r²SCAN": 0.8, "HISS": 0.89, "r²SCAN": 0.59}, "longest_move_of_an_atom_Å": {"HSE06": 0.08, "DD-r²SCAN": 0.08, "HISS": 0.09, "r²SCAN": 0.05}, "part_of_each_relaxation_energy_from_ions_beyond_the_cell_eV": 0.09, "states": [{"charge": 0, "net_spin_μB": 1, "structure_in_HSE06": "One B lies 0.41 Å from a 4-fold site of C, with 3 Si at 1.93 Å and 1 Mg at 2.29 Å. One Mg lies on a 4-fold site of Si, with 3 C at 2.05 to 2.15 Å and 1 B at 2.29 Å. Those two atoms are 2.29 Å apart.", "relaxation_energy_eV": {"HSE06": 0.28, "DD-r²SCAN": 0.31, "HISS": 0.41, "r²SCAN": 0.18}, "phonon_energy_meV": {"HSE06": 55, "DD-r²SCAN": 56, "HISS": 60, "r²SCAN": 51}, "Huang_Rhys_factor": {"HSE06": 4.3, "DD-r²SCAN": 4.6, "HISS": 6.1, "r²SCAN": 2.6}}, {"charge": -1, "net_spin_μB": 0, "structure_in_HSE06": "One B lies 0.39 Å from a 4-fold site of C, with 3 Si at 1.92 to 1.93 Å and 1 Mg at 2.33 Å. One Mg lies on a 4-fold site of Si, with 3 C at 2.05 Å and 1 B at 2.33 Å. Those two atoms are 2.33 Å apart.", "relaxation_energy_eV": {"HSE06": 0.36, "DD-r²SCAN": 0.39, "HISS": 0.48, "r²SCAN": 0.25}, "phonon_energy_meV": {"HSE06": 63, "DD-r²SCAN": 64, "HISS": 65, "r²SCAN": 62}, "Huang_Rhys_factor": {"HSE06": 5.0, "DD-r²SCAN": 5.4, "HISS": 6.7, "r²SCAN": 3.3}}], "electron_capture": {"reaction": "B_C–Mg_Si(0) + e⁻ → B_C–Mg_Si(-1)", "centre": "neutral", "energy_released_eV": {"HSE06": 2.49, "DD-r²SCAN": 2.7, "HISS": 2.81, "r²SCAN": 2.2}, "barrier_rests_on_an_extended_curve_in": "HSE06 and r²SCAN", "barrier_on_the_curves_eV": {"HSE06": "over 2.5", "DD-r²SCAN": "over 2.5", "HISS": "over 2.5", "r²SCAN": "over 2.5"}, "Marcus's_barrier_eV": {"HSE06": "over 2.5", "DD-r²SCAN": "over 2.5", "HISS": "over 2.5", "r²SCAN": "over 2.5"}, "emitted_light_eV": {"HSE06": 2.13, "DD-r²SCAN": 2.31, "HISS": 2.33, "r²SCAN": 1.95}, "its_width_at_0_K_eV": {"HSE06": 0.4, "DD-r²SCAN": 0.41, "HISS": 0.45, "r²SCAN": 0.35}, "absorbed_light_that_frees_the_carrier_eV": {"HSE06": 2.77, "DD-r²SCAN": 3.01, "HISS": 3.22, "r²SCAN": 2.38}, "doubts_on_the_cross_section": "In HSE06 the capture releases over three times its relaxation energy, where one vibration gives far too little, and other routes usually take over.", "direct_multiphonon_cross_section_at_300_K_cm²": {"HSE06": "under 1e-24", "DD-r²SCAN": "under 1e-24", "HISS": "under 1e-24", "r²SCAN": "under 1e-24"}, "in_HSE06": {"coupling_eV_per_u½Å": 0.0046, "coupling_taken_at": "B_C–Mg_Si(-1)", "Sommerfeld_factor_at_300_K": 1.0}}, "hole_capture": {"reaction": "B_C–Mg_Si(-1) + h⁺ → B_C–Mg_Si(0)", "centre": "attractive", "energy_released_eV": {"HSE06": 0.65, "DD-r²SCAN": 0.8, "HISS": 0.87, "r²SCAN": 0.41}, "barrier_rests_on_an_extended_curve_in": "HSE06, DD-r²SCAN, HISS and r²SCAN", "barrier_on_the_curves_eV": {"DD-r²SCAN": "0.2 to 0.3, by where the extension begins"}, "Marcus's_barrier_eV": {"HSE06": 0.08, "DD-r²SCAN": 0.15, "HISS": 0.1, "r²SCAN": 0.04}, "emitted_light_eV": {"HSE06": 0.37, "DD-r²SCAN": 0.5, "HISS": 0.46, "r²SCAN": 0.23}, "its_width_at_0_K_eV": {"DD-r²SCAN": 0.31}, "absorbed_light_that_frees_the_carrier_eV": {"HSE06": 1.01, "DD-r²SCAN": 1.19, "HISS": 1.35, "r²SCAN": 0.66}, "doubts_on_the_cross_section": "A value over 2.6e-14 cm² passes what s-wave scattering allows at 300 K, so it only shows that the capture is very fast.", "direct_multiphonon_cross_section_at_300_K_cm²": {"HSE06": 1e-13, "HISS": 9.9e-14, "r²SCAN": 2.1e-13}, "its_range_among_the_hybrids_in_decades": 0.0, "in_HSE06": {"coupling_eV_per_u½Å": 0.16, "coupling_taken_at": "B_C–Mg_Si(0)", "Sommerfeld_factor_at_300_K": 13.0, "coefficient_at_300_K_cm³_per_s": 9.4e-07, "cross_section_cm²": {"150 K": 1.8e-13, "450 K": 8.4e-14}, "its_activation_energy_near_300_K_eV": -0.02}}, "agreement_between_methods": {"the_level_lies": {"in the gap's lower half": "HSE06, DD-r²SCAN, HISS and r²SCAN"}, "the_lower_barrier_on_the_curves_is": {"the hole's": "HSE06, HISS and r²SCAN"}, "the_electron's_capture_is": {"inverted": "HSE06, DD-r²SCAN, HISS and r²SCAN"}, "the_hole's_capture_is": {"inverted": "HSE06, DD-r²SCAN, HISS and r²SCAN"}, "range_of_λ_among_the_hybrids_as_percent_of_its_mean": 33}, "atoms_in_HSE06": {"orbital_that_takes_the_carrier": "By Löwdin's projections at x = 0.5 and one k-point, which can make like atoms differ, it has 42% on C3 (mostly p), 9% on C2 (mostly p), 6% on C1 (mostly p), 5% on C5 (mostly p) and 5% on C6 (mostly p), and 8% on the half of the atoms that is furthest from the defect.", "bonds_and_near_distances_that_change_most_Å_from_0_to_-1": ["C3–Mg1 2.150 → 2.052", "Si5–C3 1.861 → 1.818", "C3–Si6 1.864 → 1.823", "B1–Mg1 2.290 → 2.331", "Si4–C3 1.867 → 1.835", "Si5–C4 1.886 → 1.908"], "columns": "atom | place at x = 0, in Å from the defect's middle | move to x = 1, in Å | moments at x = 0 and 1, in μB | Bader charges likewise", "nearest_atoms": ["B1 | 0.00 -1.08 -0.39 | 0.00 0.01 0.01 | 0.01 0.00 | -2.15 -2.14", "Mg1 | 0.00 1.08 0.39 | 0.01 0.05 0.02 | 0.06 0.00 | 1.60 1.61", "Si1 | 1.65 -1.60 0.46 | 0.00 0.01 -0.01 | 0.00 0.00 | 2.73 2.73", "Si2 | -0.01 -0.66 -2.27 | 0.01 0.00 0.01 | 0.00 0.00 | 2.75 2.75", "Si3 | -1.65 -1.61 0.45 | 0.00 0.01 0.00 | 0.00 0.00 | 2.73 2.73", "C1 | 0.02 1.05 2.44 | -0.02 0.00 0.02 | 0.05 0.00 | -2.82 -2.87", "C2 | -1.68 2.03 -0.33 | -0.02 -0.01 0.01 | 0.06 0.00 | -2.81 -2.87", "C3 | 1.76 2.07 -0.34 | -0.06 -0.05 0.02 | 0.41 0.00 | -2.47 -2.87", "Si4 | 1.54 3.77 0.39 | 0.01 -0.05 -0.03 | 0.03 0.00 | 2.85 2.85", "Si5 | 3.13 1.07 0.41 | -0.03 0.04 -0.03 | 0.04 0.00 | 2.86 2.87", "Si6 | 1.55 1.98 -2.19 | 0.02 0.01 0.06 | 0.03 0.00 | 2.87 2.88", "C4 | 3.09 1.08 2.29 | 0.00 0.00 -0.01 | 0.00 0.00 | -2.86 -2.86", "C5 | 4.65 1.98 -0.25 | 0.01 -0.01 0.00 | 0.05 0.00 | -2.83 -2.87", "C6 | 3.10 2.87 -2.78 | 0.00 0.00 -0.01 | 0.04 0.00 | -2.82 -2.87"]}, "curves_in_HSE06": {"columns": "x | Q in u½Å | the cell's energy in eV above its own minimum, of B_C–Mg_Si(0) | of B_C–Mg_Si(-1). Brackets mark a point that the curve leaves out, as one charge's electrons are changing their state there or before it, and a dash one that wasn't obtained.", "points": ["-3.39 | -2.61 | 2.589 | (4.425)", "-2.48 | -1.91 | 1.396 | 2.930", "-1.64 | -1.26 | 0.604 | 1.757", "-0.82 | -0.63 | 0.148 | 0.867", "0.00 | 0.00 | 0.000 | 0.272", "0.25 | 0.19 | 0.013 | 0.154", "0.50 | 0.38 | 0.052 | 0.069", "0.75 | 0.58 | 0.115 | 0.017", "1.00 | 0.77 | 0.194 | 0.000", "1.71 | 1.32 | (0.410) | 0.145", "2.44 | 1.88 | – | 0.607", "3.18 | 2.44 | – | 1.406", "3.94 | 3.03 | – | 2.606"]}, "host_crystal": {"primitive_cell_Å": ["3.0779 0.0000 0.0000", "-1.5390 2.6655 0.0000", "0.0000 0.0000 10.0772"], "supercell_matrix": [[0, 4, 0], [2, -1, -1], [-5, -2, 0]], "nearest_image_Å": 12.3, "means_over_directions_in_r²SCAN": {"optical_permittivity": 6.64, "static_permittivity": 10.0, "mean_longitudinal_optical_phonon_meV": 121}, "masses_of_one_band_and_valley_in_HSE06": {"electron": {"density_of_states": 0.35, "harmonic_mean": 0.34}, "hole": {"density_of_states": 1.6, "harmonic_mean": 0.68}}}, "notes_on_the_results": {"notes_with_values_in_HSE06_unless_they_name_another_method": ["B_C–Mg_Si(0) is never the lowest charge (a negative U), by at least 0.06 eV: +3 and -1 are equal at 0.71 eV from the valence band's edge, though their lowest states and its own aren't all on one kind of site."]}, "run_times": ["HSE06 relaxation and search for lower electronic states in our DFT code, 3 runs (160 atoms): 19 to 31 s each on one H100.", "HSE06 in our DFT code: both charges' relaxations, the points of both curves, and the searches for lower electronic states (160 atoms): 156 s on one H100.", "HSE06 relaxation of the perfect supercell, and band edges in the primitive cell, in our DFT code (160 atoms): 12 s on one H200.", "HSE06 electron–phonon couplings with the band edges in our DFT code (160 atoms): 99 s on one H100.", "DD-r²SCAN in our DFT code: both charges' relaxations, the points of both curves, and the searches for lower electronic states (160 atoms): 188 s on one H100.", "DD-r²SCAN relaxation of the perfect supercell, and band edges in the primitive cell, in our DFT code (160 atoms): 15 s on one H100.", "HISS in our DFT code: both charges' relaxations, the points of both curves, and the searches for lower electronic states (160 atoms): 224 s on one H100.", "HISS relaxation of the perfect supercell, and band edges in the primitive cell, in our DFT code (160 atoms): 33 s on one H200.", "r²SCAN in our DFT code: both charges' relaxations, the points of both curves, and the searches for lower electronic states (160 atoms): 939 s on 32 vCPUs (AMD EPYC 9755).", "r²SCAN relaxation of the perfect supercell, and band edges in the primitive cell, in our DFT code (160 atoms): 17 s on 32 vCPUs (AMD EPYC)."]}